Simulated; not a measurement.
{"molecule": "Fe(CO)3(NMe3)", "what": "The cross section and rate for the ionisation of tricarbonyl(trimethylamine)iron by electrons, with its polarisability, in the gas", "formula": "C6H9FeNO3", "ligands": {"CO": "carbonyl", "NMe3": "trimethylamine"}, "about": "Each species is calculated as one molecule in vacuum, in its lowest form found. Molecules are chosen to fill series, and some have never been made.", "series": ["The ions of M(CO)3(NMe3), in the gas", "The ions of Fe(CO)3L (L neutral), in the gas"], "method": {"structure": "The lowest form found of the neutral, a triplet, from starts that the learned potential OrbMol-v2 proposed. It was relaxed in ωB97X-D3(BJ), in PySCF.", "cross_section": "The binary-encounter-Bethe (BEB) model of Kim and Rudd (Phys. Rev. A 50, 3954), a formula with no fitted constant, on the binding and kinetic energies of Hartree–Fock orbitals from PySCF 2.15.1. Those are in def2-TZVP. The level with the largest share (90%) of the orbital that ωB97X-D3(BJ)'s ion lacks is moved to ωB97M-V's vertical ionisation energy, as is any that lies above that, and the others keep Hartree–Fock's energies, which are often too deep. The rates depend strongly on those levels, so they're rougher than the peak. It's the total over all the ions that a collision gives, but leaves out excitation followed by autoionisation. Orbitals of like energies are listed together. Atoms beyond Ne have that basis uncontracted, and SBKJC core potentials, after Huo and Kim (Chem. Phys. Lett. 319, 576). Ionisation from those cores is left out.", "on_G₀W₀'s_levels": "The same sum, on ωB97X-D3(BJ)'s orbitals in that basis, with their binding energies from PySCF's G₀W₀ (density-fitted, by analytic continuation), and with no level moved. Each estimates a band of the photoelectron spectrum, without spin–orbit coupling, though beyond about 20 eV a real band often breaks up into satellites. Levels that DFT puts deeper than 40 eV only keep DFT's energies, and are marked so. A level's make-up is Löwdin's, in the free atoms' orbitals. Each spin has levels of its own, which only roughly stand for the ion's multiplets.", "dipole_and_polarisability": "ωB97M-V without its VV10 term, in PySCF, with all electrons in x2c-TZVPPall and diffuse functions. The polarisability is the electronic part alone, from the dipole in small static fields."}, "checks_against_measurements": ["On 1 measured peak cross section of a transition metal's compound, BEB on Hartree–Fock's levels is off by 0.30 Å² (2.0%), but that is too few to judge. BEB on G₀W₀'s levels is off by 9.7%.", "The rates, and the cross sections away from the peak, aren't checked.", "On 23 measured first photoelectron bands of transition metals' compounds (mostly closed shells), G₀W₀ is off by a mean of 0.25 eV (2.6%) and at most 0.7 eV, which passes the limit of 5% that was set beforehand. Their deeper levels aren't checked.", "On 16 measured polarisabilities (of hydrides, halides, three metallocenes and OsO4), ωB97M-V is off by a mean of 0.31 Å³ (3.6%), which passes the limit of 6% that was set beforehand, as do its trends. It had no case like this one, so this counts as unchecked."], "doubts": ["Some of these results are doubtful; see the notes after them."], "vertical_ionisation_energy_eV": {"ωB97M-V": 6.66, "PBE0-D3(BJ)": 6.84, "r²SCAN-D4": 7.21, "B2GP-PLYP-D3(BJ)": 6.59}, "Hartree–Fock_orbitals_[binding_eV,kinetic_eV,electrons]": [[6.5, 58.3, 1, "moved to the ionisation energy"], [7.0, 68.1, 2], [12.3, 59.1, 1], [12.6, 95.9, 2], [12.9, 43.3, 1], [15.2, 35.6, 2], [15.2, 44.3, 2], [15.2, 56.2, 4], [15.4, 50.2, 2], [15.5, 29.7, 2], [16.0, 55.4, 2], [16.4, 28.7, 4], [16.7, 54.4, 4], [17.2, 52.8, 2], [17.2, 61.9, 1], [18.1, 51.2, 1], [18.1, 155.1, 2], [18.5, 125.9, 1], [18.7, 31.3, 2], [18.8, 64.7, 2], [19.3, 111.0, 2], [19.6, 30.8, 1], [19.9, 64.3, 1], [20.9, 59.0, 1], [21.0, 68.8, 2], [21.0, 107.5, 2], [21.9, 55.2, 1], [23.7, 39.4, 2], [27.4, 36.9, 4], [35.4, 46.6, 2], [39.5, 77.1, 6], [68.6, 102.2, 3], [81.5, 106.1, 3], [110.2, 55.8, 1], [121.1, 57.1, 1], [307.8, 436.0, 12], [425.6, 601.9, 2], [560.6, 794.4, 6]], "BEB_cross_section_Å²": {"8 eV": 0.332, "10 eV": 0.913, "12 eV": 1.41, "15 eV": 2.23, "20 eV": 5.32, "30 eV": 11.7, "50 eV": 17.9, "70 eV": 20.0, "100 eV": 20.4, "200 eV": 17.4, "500 eV": 10.9, "1000 eV": 6.76}, "its_peak": {"eV": 91, "Å²": 20.4}, "BEB_rate_coefficient_for_Maxwellian_electrons_m³_per_s": {"kT = 2 eV": {"value": 9.7e-16, "with_the_methods'_highest_and_lowest_ionisation_energies": [7.7e-16, 9.9e-16]}, "kT = 3 eV": {"value": 4.8e-15, "with_the_methods'_highest_and_lowest_ionisation_energies": [4.1e-15, 4.8e-15]}, "kT = 5 eV": {"value": 2.4e-14, "with_the_methods'_highest_and_lowest_ionisation_energies": [2.2e-14, 2.4e-14]}, "kT = 10 eV": {"value": 1.2e-13, "with_the_methods'_highest_and_lowest_ionisation_energies": [1.2e-13, 1.2e-13]}}, "on_G₀W₀'s_levels": {"G₀W₀_levels_[binding_eV,kinetic_eV,electrons,make-up]": [[6.6, 104.0, 1, "50% Fe 3d, 20% C 2p"], [6.9, 133.9, 2, "74% Fe 3d"], [7.4, 137.6, 2, "57% Fe 3d"], [7.8, 127.0, 1, "56% Fe 3d"], [8.3, 162.2, 2, "86% Fe 3d"], [11.1, 51.0, 1, "52% N 2p, 22% H 1s"], [11.3, 66.3, 1, "42% N 2p, 21% Fe 3d"], [13.7, 53.5, 2, "31% C 2p, 25% C 2s"], [13.8, 41.8, 2, "45% C 2p, 22% H 1s"], [13.9, 36.8, 2, "51% C 2p, 29% H 1s"], [13.9, 72.9, 2, "29% O 2p, 24% C 2p"], [14.3, 30.3, 2, "57% C 2p, 41% H 1s"], [14.7, 54.1, 8, "59% O 2p, 30% C 2p"], [15.0, 32.0, 2, "56% C 2p, 30% H 1s"], [15.0, 36.0, 2, "52% C 2p, 26% H 1s"], [15.0, 52.6, 5, "56% O 2p, 32% C 2p"], [15.3, 50.9, 1, "43% O 2p, 31% C 2p"], [17.0, 32.4, 4, "49% C 2p, 23% H 1s"], [17.4, 31.8, 2, "44% C 2p, 23% N 2p"], [17.9, 71.2, 4, "54% O 2p, 20% O 2s"], [18.3, 56.7, 2, "32% O 2p, 28% C 2s"], [20.9, 39.6, 2, "36% H 1s, 24% C 2s"], [24.0, 38.0, 4, "47% C 2s, 30% H 1s"], [29.8, 47.3, 2, "44% N 2s, 25% C 2s"], [33.7, 78.3, 6, "58% O 2s"], [60.7, 102.7, 3, "99% Fe 3p", "DFT's"], [63.7, 104.0, 3, "99% Fe 3p", "DFT's"], [96.1, 55.8, 1, "96% Fe 3s", "DFT's"], [98.9, 56.2, 1, "96% Fe 3s", "DFT's"], [281.5, 435.5, 12, "99% C 1s", "DFT's"], [394.0, 601.5, 2, "100% N 1s", "DFT's"], [524.3, 793.7, 6, "100% O 1s", "DFT's"]], "BEB_cross_section_Å²": {"8 eV": 0.268, "10 eV": 0.976, "12 eV": 1.7, "15 eV": 3.03, "20 eV": 7.77, "30 eV": 15.4, "50 eV": 22.6, "70 eV": 24.8, "100 eV": 25.0, "200 eV": 21.2, "500 eV": 13.2, "1000 eV": 8.23}, "its_peak": {"eV": 88, "Å²": 25.2}, "BEB_rate_coefficient_for_Maxwellian_electrons_m³_per_s": {"kT = 2 eV": 1.1e-15, "kT = 3 eV": 6e-15, "kT = 5 eV": 3.2e-14, "kT = 10 eV": 1.6e-13}, "agreement": "Its first level, at 6.59 eV, is 1% below ωB97M-V's vertical ionisation energy. Its peak is 23% above that on Hartree–Fock's levels, and its rate at kT = 3 eV is 25% above theirs."}, "in_ωB97M-V": {"dipole_moment_D": 6.5, "mean_polarisability_Å³": 18.8}, "atoms_in_ωB97X-D3(BJ)_Å": "Fe 0.000 0.000 0.000; C -0.942 -1.054 -1.174; O -1.510 -1.709 -1.928; C 0.276 1.453 -1.091; O 0.461 2.341 -1.796; C 1.650 -0.792 -0.172; O 2.679 -1.283 -0.310; C 0.152 1.155 2.687; N -0.776 0.302 1.927; C -2.088 0.960 1.813; C -0.922 -1.003 2.592; H 1.134 0.666 2.750; H -0.227 1.338 3.711; H 0.274 2.117 2.172; H -1.973 1.923 1.297; H -2.530 1.136 2.812; H -2.767 0.328 1.225; H -1.331 -0.882 3.614; H -1.600 -1.640 2.007; H 0.057 -1.497 2.652", "notes_on_the_results": {"doubts": ["In the reference determinant of B2GP-PLYP-D3(BJ), Fe(CO)3(NMe3) is a mixture of spins (⟨S²⟩ is 2.84, against 2.00 for a pure triplet), which makes B2GP-PLYP-D3(BJ) less sure."]}, "run_times": ["ωB97X-D3(BJ) relaxations of a neutral species, with its vibrations, and its single points in four functionals and with spin–orbit coupling, and its ions at that structure, its Hartree–Fock orbitals and its dipole in small fields, in PySCF (20 atoms): 2,830 s on 16 vCPUs (AMD EPYC).", "ωB97X-D3(BJ) single points of a neutral and its cation, with the neutral's Hartree–Fock orbitals and G0W0 levels, in PySCF (20 atoms): 600 s on 16 vCPUs (Intel Xeon)."]}